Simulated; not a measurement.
{"formula": "Zr4Ru3Pd", "space_group": "Pmmm", "property": "Bader charges", "method": {"name": "r²SCAN, with Bader's analysis of the density", "program": "our DFT code", "known_error": "In our tests on over 100 crystals, our DFT code's and VASP's mean charges of an element differed by 0.01 e in the median, and by about 0.3 e at most, in perchlorates, where our DFT code's match a calculation with all the electrons."}, "notes": ["A Bader charge is not an oxidation state: in a salt it's usually smaller, and in an alloy it also counts how the atoms share the space.", "Our own script averages the atoms' charges, and gives any maximum of the density on a bond between two like atoms of a non-metal or metalloid to those atoms.", "Electrons between the atoms, as in an electride, count as an atom's unless the density has a maximum there."], "values": {"mean_charges_e": {"Zr": 1.54, "Ru": -1.58, "Pd": -1.4}, "mean_basin_volumes_Å3": {"Zr": 13.4, "Ru": 22.0, "Pd": 21.2}}, "structure": {"cell": {"a": 3.255, "b": 4.665, "c": 9.281}, "sites": [["Zr", "1a", 0, 0, 0], ["Zr", "1c", 0, 0, 0.5], ["Zr", "2r", 0, 0.5, 0.2442], ["Ru", "1f", 0.5, 0.5, 0], ["Ru", "2s", 0.5, 0, 0.2486], ["Pd", "1h", 0.5, 0.5, 0.5]], "relaxed_in": "r²SCAN", "starting_structure": "a calculated one from the Alexandria database"}, "ground_state": {"method": "r²SCAN", "program": "our DFT code", "energy_above_hull_meV_per_atom": 49, "magnetic_order": "none"}, "run_times": {"this_property": ["Our DFT code, r²SCAN single point with Bader charges (8 atoms, 616 k-points): 32 s on 4 vCPUs (Intel Xeon)."]}}